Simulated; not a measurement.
{"material": "amorphous SiO₂/largely crystalline HfO₂ with an oxide layer of 75% Ca and 25% P", "family": "dipole layers between amorphous silica and largely crystalline hafnia", "design": {"dopant": "P", "codopant": "Ca", "share": 75}, "added_cations_1e14_per_cm2": {"Ca": 5.44, "P": 1.81}, "method": "Learned potentials made this structure. NEP89 quenched the two films, and PET-MAD relaxed them, and then, with every mass set to 25 u, melted the middle of the stack at 5000 K, held it at 3200 K for 4.5 ps, cooled it to 1400 K in 9 ps and then to 100 K, and relaxed it. r²SCAN at 500 eV (PAW, Γ point, dipole correction) then relaxed it for up to 12 steps, towards 0.12 eV/Å. Atoms tagged 0 stayed where the potentials put them, and those tagged 2 moved as one body. The undoped stacks' and crystalline oxides' values were calculated beforehand in the DFT code, with the same PAW files. A threshold shift is the vacuum step of a blank, which is the same stack with a layer of HfO₂, less this stack's. In trials with P alone, no chain of bonds joined the silica to the hafnia in 3 of 16 cells. The shift of such a cell is that of two separate faces with the oxide between them, and not of a bonded gate stack.", "check_against_measurements": "This method missed its check: for six elements, differences between mean shifts were 0.32 V off, where 0.25 was allowed and predicting no change gives 0.44. That supports a large change's direction, and not its size. The other quantities are unchecked. No measured shift was compared for Ca. No measured shift was compared for P.", "limits": "There is no silicon channel, gate metal or fixed charge, and the layer was put at the interface by hand. The potentials have no explicit long-range electrostatics. PET-MAD's energies favour large dipoles more than r²SCAN's do, so it probably exaggerates differences between layers. The slab's free faces can set its gap. The melt's height is fixed by an assumed volume for each oxide, which the added thickness mostly repeats.", "note": "This is one small glass. Its step scatters from glass to glass by 0.6 to 1.2 V, depending on the layer, so only the mean of many is a prediction. A state's shares are as the DFT code divides it among the atoms, and another division would give other shares.", "zero_of_the_shifts": "The blank only adds HfO₂ to HfO₂, which should shift nothing, yet its vacuum step lies 0.26 ± 0.05 V from that of the stack with no layer, for an unknown cause. So the zero of these shifts is unsure by about that much, and those from the blank were mostly more negative than the measured ones.", "threshold_shift_of_all_cells_V": {"mean": -0.69, "standard_error": 0.088, "cells": 128, "mean_from_the_stack_with_no_layer": -0.425}, "r2SCAN": {"vacuum_step_hafnia_less_silica_eV": -0.714, "slab_gap_eV": 3.74, "highest_filled_state_shares": {"O": 0.93, "Si": 0.0, "Hf": 0.05, "Ca": 0.02, "P": 0.0}, "lowest_empty_state_shares": {"O": 0.55, "Si": 0.06, "Hf": 0.03, "Ca": 0.35, "P": 0.01}, "threshold_shift_V": -0.675, "largest_force_left_eV_per_angstrom": 0.11, "dopants": {"Ca": {"effective_coordination_number": 4.13, "oxygen_bond_angstrom": 2.287, "share_of_its_oxygens_on_Si": 0.38, "share_of_its_oxygens_on_Hf": 0.52}, "P": {"effective_coordination_number": 3.88, "oxygen_bond_angstrom": 1.537, "share_of_its_oxygens_on_Si": 0.0, "share_of_its_oxygens_on_Hf": 0.29}}, "Si_O_Si_bridges": 44, "oxygens_on_one_Si": 8, "O_O_bonds": 0}, "structure_from_the_learned_potentials": {"cell_angstrom": [10.5, 10.5, 29.0], "elements": "O O O Si O O Si Si O O O O O O Si O O Si Si O O O Si O O Si Si Si Si O O O Si Si O O O O O O O O O Si O Si O O O O O O Si Si Si O Si O Si O Si O O Si O Si Si O O O O O O O Hf O O O Hf O O O Hf O O O O Hf Hf Hf O Hf Hf Hf O Hf Hf O Hf O Hf Hf O O O Hf Hf O O O O O Hf O O O Hf O O O Hf Hf O Hf O Hf Hf O O O O O O O O O Hf O O O O O O O Ca Ca O O O O P Ca O Ca O Ca O O P O O O Ca", "tags": "0010101110110011100001100000111101010111100011001100110001111111000011002121222112111212221121211121112122122111121222122221211111122211222212121111111111111111111", "positions_angstrom": [[1.993, 1.491, 8.83], [4.124, 2.274, 7.433], [9.955, 9.216, 12.304], [9.264, 4.665, 5.908], [8.996, 8.751, 9.914], [5.684, 2.677, 5.401], [4.608, 9.819, 9.509], [3.54, 4.115, 11.142], [8.143, 0.655, 10.34], [8.797, 4.752, 7.463], [6.042, 9.408, 10.278], [0.792, 5.689, 9.538], [2.145, 7.383, 7.893], [10.11, 0.345, 8.585], [6.365, 5.263, 10.564], [7.6, 8.128, 12.152], [3.416, 3.652, 9.625], [0.971, 0.713, 7.822], [4.201, 2.12, 5.827], [4.209, 0.537, 5.465], [8.827, 8.846, 5.918], [3.616, 2.756, 12.034], [8.724, 10.201, 9.174], [0.707, 1.694, 6.539], [6.186, 9.282, 5.898], [2.077, 8.446, 6.66], [9.853, 7.606, 6.228], [4.667, 9.713, 6.286], [4.534, 1.372, 11.749], [5.018, 8.032, 12.402], [7.624, 4.807, 11.501], [6.585, 4.587, 9.104], [0.854, 7.152, 8.857], [8.805, 3.705, 11.265], [7.365, 2.613, 7.532], [4.929, 4.929, 11.28], [4.688, 10.034, 7.874], [4.23, 0.751, 10.278], [10.398, 6.756, 11.695], [0.947, 8.257, 10.088], [3.118, 9.665, 15.345], [10.065, 7.369, 7.854], [2.804, 2.816, 5.254], [7.881, 3.848, 8.45], [6.111, 1.793, 11.72], [7.606, 1.176, 11.77], [1.689, 9.894, 7.265], [1.978, 3.761, 7.531], [10.32, 4.178, 11.594], [6.326, 6.842, 10.34], [3.549, 8.567, 5.985], [7.71, 10.076, 7.921], [2.49, 9.125, 16.721], [0.694, 5.425, 11.145], [2.926, 2.761, 8.4], [8.186, 3.61, 5.235], [1.425, 3.113, 6.146], [3.596, 8.678, 9.893], [8.498, 9.12, 13.088], [7.678, 0.055, 12.955], [6.203, 8.141, 11.299], [8.559, 2.415, 12.178], [4.207, 0.482, 13.039], [10.084, 8.25, 11.021], [9.304, 6.249, 5.492], [7.235, 2.443, 5.91], [7.643, 9.903, 6.311], [7.726, 0.898, 5.619], [8.797, 3.347, 9.681], [2.311, 5.19, 11.533], [0.268, 4.088, 5.575], [0.856, 7.983, 5.677], [8.412, 4.906, 23.712], [9.517, 8.404, 20.102], [1.868, 3.153, 23.336], [9.013, 1.57, 15.398], [8.409, 1.406, 23.708], [0.396, 10.154, 21.951], [9.782, 8.403, 22.237], [1.434, 3.508, 18.663], [6.999, 10.444, 17.975], [0.394, 3.155, 21.949], [5.681, 8.693, 18.005], [9.63, 1.393, 20.04], [9.491, 4.906, 20.086], [3.119, 10.161, 21.753], [4.372, 8.388, 20.005], [1.868, 10.154, 23.338], [1.868, 6.652, 23.332], [7.119, 6.653, 23.34], [9.731, 10.122, 18.083], [3.114, 3.112, 19.632], [4.534, 8.406, 22.235], [3.05, 10.145, 19.591], [3.162, 8.406, 23.704], [8.278, 10.211, 19.641], [7.912, 6.701, 19.609], [7.043, 8.568, 19.653], [7.115, 3.153, 23.337], [9.257, 5.664, 14.672], [8.122, 3.17, 19.616], [10.498, 4.884, 18.325], [0.719, 1.405, 23.764], [3.777, 5.63, 17.855], [3.162, 4.903, 23.703], [9.782, 1.404, 22.237], [0.41, 1.521, 18.353], [5.971, 8.407, 23.765], [5.644, 3.153, 21.946], [1.31, 5.578, 14.157], [7.073, 1.417, 20.054], [4.344, 1.422, 20.158], [5.695, 1.467, 18.579], [3.121, 6.655, 21.748], [4.322, 2.946, 18.049], [5.647, 6.655, 21.95], [4.53, 1.403, 22.237], [0.721, 4.906, 23.762], [9.274, 6.726, 18.043], [8.37, 10.154, 21.753], [7.117, 10.154, 23.337], [9.78, 4.904, 22.237], [8.412, 8.404, 23.71], [5.626, 4.773, 17.82], [0.721, 8.401, 23.763], [3.197, 6.747, 19.468], [0.29, 8.252, 18.485], [9.509, 3.075, 18.103], [1.812, 8.53, 19.751], [4.462, 10.4, 18.113], [6.974, 4.879, 19.644], [8.369, 6.654, 21.754], [0.397, 6.653, 21.943], [5.97, 4.904, 23.761], [6.406, 6.748, 18.113], [1.323, 6.346, 18.765], [4.533, 4.904, 22.233], [5.968, 1.403, 23.763], [3.115, 3.149, 21.75], [3.161, 1.405, 23.712], [3.998, 4.911, 20.179], [8.366, 3.157, 21.753], [1.867, 1.319, 19.725], [5.648, 10.155, 21.944], [2.646, 1.176, 14.511], [8.283, 10.153, 16.163], [6.853, 2.992, 17.984], [6.031, 5.099, 16.017], [6.26, 8.696, 16.108], [8.55, 8.643, 14.58], [0.085, 5.02, 14.854], [3.0, 7.658, 11.562], [3.57, 8.114, 17.477], [5.141, 9.312, 14.261], [1.193, 8.121, 16.564], [7.549, 6.688, 15.747], [0.868, 1.901, 16.26], [10.439, 3.474, 14.474], [10.403, 1.972, 15.019], [0.508, 5.001, 16.363], [1.862, 10.24, 17.766], [0.567, 1.181, 13.912], [2.493, 6.191, 16.174]]}, "structure_after_r2SCAN": {"cell_angstrom": [10.5, 10.5, 29.0], "elements": "O O O Si O O Si Si O O O O O O Si O O Si Si O O O Si O O Si Si Si Si O O O Si Si O O O O O O O O O Si O Si O O O O O O Si Si Si O Si O Si O Si O O Si O Si Si O O O O O O O Hf O O O Hf O O O Hf O O O O Hf Hf Hf O Hf Hf Hf O Hf Hf O Hf O Hf Hf O O O Hf Hf O O O O O Hf O O O Hf O O O Hf Hf O Hf O Hf Hf O O O O O O O O O Hf O O O O O O O Ca Ca O O O O P Ca O Ca O Ca O O P O O O Ca", "tags": "0010101110110011100001100000111101010111100011001100110001111111000011002121222112111212221121211121112122122111121222122221211111122211222212121111111111111111111", "positions_angstrom": [[1.993, 1.491, 8.83], [4.124, 2.274, 7.433], [10.0, 9.314, 12.235], [9.264, 4.665, 5.908], [8.966, 8.755, 9.912], [5.684, 2.677, 5.401], [4.614, 9.875, 9.518], [3.571, 4.197, 11.102], [8.162, 0.678, 10.33], [8.797, 4.752, 7.463], [6.029, 9.462, 10.329], [0.803, 5.692, 9.523], [2.145, 7.383, 7.893], [10.11, 0.345, 8.585], [6.422, 5.333, 10.569], [7.603, 8.28, 12.284], [3.412, 3.689, 9.604], [0.971, 0.713, 7.822], [4.201, 2.12, 5.827], [4.209, 0.537, 5.465], [8.827, 8.846, 5.918], [3.668, 2.831, 11.998], [8.724, 10.208, 9.172], [0.707, 1.694, 6.539], [6.186, 9.282, 5.898], [2.077, 8.446, 6.66], [9.853, 7.606, 6.228], [4.667, 9.713, 6.286], [4.609, 1.467, 11.622], [5.026, 8.112, 12.473], [7.684, 4.856, 11.484], [6.625, 4.654, 9.103], [0.854, 7.152, 8.857], [8.861, 3.759, 11.241], [7.365, 2.613, 7.532], [4.97, 4.98, 11.232], [4.688, 10.034, 7.874], [4.312, 0.893, 10.138], [10.377, 6.79, 11.657], [0.936, 8.279, 10.056], [3.351, 10.295, 15.315], [10.065, 7.369, 7.854], [2.804, 2.816, 5.254], [7.881, 3.848, 8.45], [6.173, 1.921, 11.635], [7.652, 1.274, 11.735], [1.689, 9.894, 7.265], [1.978, 3.761, 7.531], [10.377, 4.214, 11.562], [6.41, 6.921, 10.433], [3.549, 8.567, 5.985], [7.71, 10.076, 7.921], [2.74, 9.75, 16.688], [0.724, 5.479, 11.13], [2.926, 2.761, 8.4], [8.186, 3.61, 5.235], [1.425, 3.113, 6.146], [3.558, 8.806, 9.986], [8.592, 9.297, 13.103], [7.722, 0.207, 12.966], [6.219, 8.219, 11.385], [8.633, 2.474, 12.158], [4.261, 0.529, 12.854], [10.085, 8.288, 10.997], [9.304, 6.249, 5.492], [7.235, 2.443, 5.91], [7.643, 9.903, 6.311], [7.726, 0.898, 5.619], [8.815, 3.358, 9.668], [2.342, 5.254, 11.52], [0.268, 4.088, 5.575], [0.856, 7.983, 5.677], [8.697, 5.502, 23.688], [9.8, 8.992, 20.068], [2.153, 3.749, 23.312], [9.191, 2.264, 15.38], [8.695, 2.003, 23.683], [0.682, 10.75, 21.926], [10.068, 8.999, 22.213], [1.737, 4.101, 18.61], [7.287, 11.027, 17.912], [0.68, 3.751, 21.924], [5.965, 9.273, 17.961], [9.918, 1.979, 20.006], [9.804, 5.51, 20.058], [3.404, 10.757, 21.728], [4.656, 8.964, 19.96], [2.154, 10.75, 23.314], [2.154, 7.249, 23.307], [7.404, 7.25, 23.315], [10.003, 10.704, 18.037], [3.4, 3.695, 19.611], [4.82, 9.002, 22.21], [3.333, 10.732, 19.574], [3.448, 9.002, 23.68], [8.561, 10.797, 19.598], [8.214, 7.302, 19.588], [7.323, 9.166, 19.621], [7.4, 3.749, 23.312], [9.51, 6.089, 14.575], [8.415, 3.756, 19.597], [10.79, 5.462, 18.296], [1.005, 2.001, 23.74], [4.119, 6.281, 17.844], [3.448, 5.499, 23.678], [10.068, 2.0, 22.212], [0.699, 2.102, 18.334], [6.257, 9.004, 23.74], [5.93, 3.749, 21.922], [1.575, 6.197, 14.122], [7.36, 1.993, 20.026], [4.633, 2.015, 20.131], [5.988, 2.053, 18.554], [3.406, 7.252, 21.724], [4.623, 3.557, 18.05], [5.932, 7.252, 21.925], [4.815, 1.999, 22.212], [1.007, 5.503, 23.738], [9.574, 7.309, 18.008], [8.656, 10.75, 21.729], [7.403, 10.75, 23.312], [10.066, 5.5, 22.213], [8.698, 9.0, 23.686], [5.934, 5.358, 17.815], [1.007, 8.997, 23.738], [3.475, 7.336, 19.463], [0.568, 8.842, 18.45], [9.799, 3.67, 18.085], [2.09, 9.108, 19.722], [4.749, 10.983, 18.114], [7.284, 5.476, 19.635], [8.654, 7.25, 21.73], [0.682, 7.25, 21.918], [6.256, 5.5, 23.737], [6.748, 7.336, 18.072], [1.644, 6.939, 18.626], [4.819, 5.5, 22.208], [6.254, 2.0, 23.738], [3.401, 3.746, 21.725], [3.446, 2.002, 23.688], [4.268, 5.499, 20.155], [8.652, 3.754, 21.728], [2.154, 1.915, 19.705], [5.934, 10.751, 21.919], [2.806, 1.628, 14.213], [8.518, 10.732, 16.044], [7.156, 3.577, 17.98], [6.344, 5.627, 16.014], [6.517, 9.248, 16.064], [8.818, 9.006, 14.622], [0.374, 5.548, 14.794], [2.968, 7.827, 11.718], [3.832, 8.734, 17.406], [5.266, 9.582, 14.246], [1.438, 8.756, 16.519], [7.894, 7.179, 15.812], [1.075, 2.397, 16.226], [10.888, 3.988, 14.4], [10.613, 2.513, 14.996], [0.744, 5.554, 16.31], [2.14, 10.842, 17.766], [0.657, 1.614, 13.906], [2.711, 6.798, 16.269]]}, "run_times": ["melt and quench of 2 cells with the learned potential PET-MAD, 64 runs (163 atoms): 2,156 to 5,299 s each on 4 vCPUs (AMD EPYC, Intel Xeon).", "r²SCAN relaxation, 128 runs (163 atoms): 114 to 1,486 s each on 16 vCPUs (AMD EPYC, Intel Xeon).", "HSE06 single point, 4 runs (163 atoms): 415 to 686 s each on 16 vCPUs (AMD EPYC, Intel Xeon)."]}